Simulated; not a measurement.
{"formula": "LaMgCd2", "space_group": "Fm-3m", "property": "plasma frequency and Fermi velocity", "method": {"name": "r²SCAN", "program": "The DFT code and BoltzTraP2 26.3.1", "known_error": "In our tests on 28 metals, its plasma frequencies missed the measured ones by 13% in the median and were mostly too high, most of all in the magnets Fe and FeSn, at 1.7 and 2.6 times the measured."}, "notes": ["BoltzTraP2 interpolated the bands from 455 irreducible k-points. The sums over the Fermi surface are at 300 K, without spin–orbit coupling. The plasma frequency is Drude's, unscreened. All electrons are taken to have one mean free path λ, which isn't calculated. Correlations that make electrons heavier are left out."], "structure": {"cell": {"a": 7.422}, "sites": [["La", "4a", 0, 0, 0], ["Mg", "4b", 0.5, 0.5, 0.5], ["Cd", "8c", 0.25, 0.25, 0.25]], "relaxed_in": "r²SCAN", "starting_structure": "a calculated one from the Materials Project"}, "values": {"plasma_frequency_eV": 4.82, "rms_fermi_velocity_1e5_m_per_s": 7.65, "resistivity_times_mean_free_path_1e-16_ohm_m2": 16.3}, "ground_state": {"method": "r²SCAN", "program": "dft", "energy_above_hull_meV_per_atom": 0, "magnetic_order": "none"}, "notes_on_the_results": {"notes": ["On their own k-mesh, these sums have 0.39 states per eV and atom at the Fermi level."]}, "run_times": {"this_property": ["r²SCAN single point with band energies, 7 runs (4 atoms, 432 k-points): from 5 s (bands at 35 k-points) to 28 s (bands at 320 k-points) on 4 vCPUs, summing to 82 s.", "BoltzTraP2, band interpolation and Boltzmann transport, 4 runs (4 atoms, 2 bands): from 5 s (35 irreducible k-points) to 7 s (455 irreducible k-points) on 4 vCPUs (AMD EPYC), summing to 22 s.", "Together these used 6.9 vCPU-minutes."]}}